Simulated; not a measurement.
{"formula": "Cs6BaO4", "space_group": "P6_3mc", "property": "orbital make-up of the electronic states", "method": {"name": "r²SCAN+rVV10, with Löwdin's projections of the states", "program": "our DFT code", "known_error": "In our tests on 61 crystals, our DFT code and VASP agreed within 0.05 eV on a centre and 1 point on a share nine times in ten, but another choice of orbitals often changes a share by 10 to 60% of itself, and typically moves a centre by 0.1 eV, or by 0.3 for an early metal's d and 0.7 for a metal's p."}, "notes": ["Our DFT code projects the states on free atoms' orbitals, made orthogonal by Löwdin's method, and our own script averages over energy, so counts and shares are approximate.", "A shell's centre is the mean energy of the middle 80% of its filled states, over all its element's atoms, and its marks are the means around their 10% and 90% points. Its count includes its share of the bonds, so a formally empty shell has one too.", "What a shell has below the lowest energy that is counted, as in the 2s bands of N, O and F, is left out, so its count can be short.", "Energies are from the valence-band top, and states are counted down to −12 eV, or −17 for Cs 5p and Ba 5p. A shell may have gaps between its marks, so its centre is a mean and needn't be a level. Weight in a distant band can pull a mark far out, and the centre too.", "The shares of the highest filled and the lowest empty state are means over any states that are degenerate with them. Those within 0.3 eV can differ, since a flatter band nearby can outweigh that state.", "The empty d shell of Ba is projected on for the shares, and not for the counts.", "The empty d shell of Cs isn't projected on, so the other atoms' shares take in part of that weight.", "The d shell of Ba is wide enough to take in part of the neighbours' states, so its weight in the filled states can be too high.", "These states are calculated without spin–orbit coupling, which would split Ba 5p and Cs 5p.", "The remaining notes are on the crystal's structure and ground state.", "The gap in r²SCAN+rVV10 is typically 20 to 30% too narrow, by our tests."], "caution": "Some of these results are doubtful; see the notes after them.", "structure": {"cell": {"a": 9.899, "c": 7.15}, "sites": [["Cs", "6c", 0.1327, 0.8673, 0], ["Cs", "6c", 0.4607, 0.5393, 0.3266], ["Ba", "2b", "1/3", "2/3", 0.7339], ["O", "2b", "1/3", "2/3", 0.0775], ["O", "6c", 0.1909, 0.8091, 0.6207]], "relaxed_in": "r²SCAN+rVV10", "starting_structure": "a calculated one from the Alexandria database"}, "values": {"filled_shells": {"Cs 5p": {"electrons_per_atom": 5.9, "centre_eV": -8.8, "lower_mark_eV": -9.7, "upper_mark_eV": -8.1}, "Ba 5p": {"electrons_per_atom": 5.9, "centre_eV": -11.15, "lower_mark_eV": -12.0, "upper_mark_eV": -9.6}, "O 2p": {"electrons_per_atom": 5.4, "centre_eV": -0.64, "lower_mark_eV": -1.1, "upper_mark_eV": -0.2}}, "shares_within_0.3_eV_of_the_valence_band_top_percent": {"O 2p": 90, "Ba 5d": 1, "the rest": 9}, "shares_within_0.3_eV_of_the_conduction_band_bottom_percent": {"O 2p": 4, "the rest": 95}, "shares_of_the_highest_filled_state_percent": {"O 2p": 90, "the rest": 10}, "shares_of_the_lowest_empty_state_percent": {"O 2p": 2, "the rest": 98}}, "ground_state": {"method": "r²SCAN+rVV10", "program": "our DFT code", "energy_above_hull_meV_per_atom": 11, "magnetic_order": "none"}, "notes_on_the_results": {"notes": ["The highest energy at which Cs 5p holds most of the states is −7.78 eV, and the next band begins 6.50 eV above that. The highest energy at which Ba 5p holds most of the states is −11.03 eV, and the next band begins 1.10 eV above that.", "The rest of the states lies in shells that aren't named, such as most elements' outer s, or in no orbital, as between the atoms. At the conduction-band bottom it is so large that the named shells are a poor description. Most metals' empty p shells aren't projected on, so their neighbours' counts and shares take in part of that weight."]}, "run_times": {"this_property": ["Our DFT code, r²SCAN+rVV10 single point with density of states, 2 runs (22 atoms, 36 k-points, 392-point k-mesh for the density of states): 92 s to 2.3 min each on 16 vCPUs (Intel Xeon).", "Of these, the runs added for the analysis of the shells (methods run: r²SCAN+rVV10) used 36 vCPU-minutes.", "Of these, the runs added for the analysis of the band edges (methods run: r²SCAN+rVV10) used 25 vCPU-minutes.", "A calculation may also rest on runs that weren't added for it."]}}